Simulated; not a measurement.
{"formula": "AgAu4Zn3", "space_group": "P4/mmm", "property": "plasma frequency and Fermi velocity", "method": {"name": "r²SCAN", "program": "The DFT code and BoltzTraP2 26.3.1", "known_error": "In our tests on 28 metals, its plasma frequencies missed the measured ones by 13% in the median and were mostly too high, most of all in the magnets Fe and FeSn, at 1.7 and 2.6 times the measured."}, "notes": ["BoltzTraP2 interpolated the bands from 999 irreducible k-points. The sums over the Fermi surface are at 300 K, without spin–orbit coupling. The plasma frequency is Drude's, unscreened. All electrons are taken to have one mean free path λ, which isn't calculated. Correlations that make electrons heavier are left out."], "values": {"plasma_frequency_eV": 8.39, "rms_fermi_velocity_1e5_m_per_s": 13.1, "resistivity_times_mean_free_path_1e-16_ohm_m2": 9.36, "lowest_plasma_frequency_eV": 8.06, "highest_plasma_frequency_eV": 8.55, "resistivity_times_mean_free_path_along_best_axis_1e-16_ohm_m2": 8.96, "resistivity_times_mean_free_path_along_worst_axis_1e-16_ohm_m2": 10.3}, "structure": {"cell": {"a": 4.267, "c": 7.083}, "sites": [["Ag", "1a", 0, 0, 0], ["Au", "4i", 0, 0.5, 0.2642], ["Zn", "1b", 0, 0, 0.5], ["Zn", "1c", 0.5, 0.5, 0], ["Zn", "1d", 0.5, 0.5, 0.5]], "relaxed_in": "r²SCAN", "starting_structure": "a calculated one from the Alexandria database"}, "ground_state": {"method": "r²SCAN", "program": "dft", "energy_above_hull_meV_per_atom": 18, "magnetic_order": "none"}, "notes_on_the_results": {"notes": ["The plasma frequency is 8.55 eV in the ab plane and 8.06 along c, with a root mean square of 8.39. On their own k-mesh, these sums have 0.25 states per eV and atom at the Fermi level.", "The resistivity times λ is 8.96 × 10⁻¹⁶ Ω m² in the ab plane and 10.3 along c, with a harmonic mean of 9.36."]}, "run_times": {"this_property": ["r²SCAN single point with band energies, 2 runs (8 atoms, 384 k-points): 18 s (bands at 72 k-points) and 20 s (bands at 160 k-points) on 4 vCPUs (AMD EPYC).", "r²SCAN single point with band energies, 5 runs (8 atoms, 384 k-points): from 9 s (bands at 360 k-points) to 15 s (bands at 999 k-points) on 16 vCPUs (AMD EPYC), summing to 62 s.", "BoltzTraP2, band interpolation and Boltzmann transport, 4 runs (8 atoms, 5 bands): from 7 s (360 irreducible k-points) to 13 s (999 irreducible k-points) on 4 vCPUs (AMD EPYC), summing to 38 s.", "Together these used 22 vCPU-minutes."]}}